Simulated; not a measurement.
{"formula": "Sr6RhIr", "space_group": "Amm2", "property": "relaxed structure and formation energy", "method": {"name": "r²SCAN+rVV10", "program": "our DFT code", "known_error": "On layered crystals in our tests, it missed measured formation enthalpies by 0.08 eV per atom and volumes by 1.9% on average. Its competing phases and elements may have used any of our builds. Put on one zero, their energies agreed within 0.13 meV per atom in nine of ten, but about one magnetic run in fifty ended in another state."}, "notes": ["A learned potential took the relaxation's first steps, and DFT finished it. No distortion of lower symmetry was looked for, except any that an order of spins or orbitals brings, so the crystal may be unstable against one.", "The values with spin–orbit coupling rest on a further run, with no atom moved. All the others leave it out. In our tests on six compounds, our DFT code and VASP differed by 0.01 eV per atom on average in the coupling's effect on the formation energy.", "The hull is built from a list of measured and predicted phases of these elements, in the same method. Most of those were relaxed by a learned potential and then loosely by DFT, which in a few left the potential's cell as it was.", "In our tests the cohesive energies of 22 transition metals missed by 0.4 eV per atom on average, and a compound carries its elements' errors in proportion.", "The states at the Fermi level are averaged over about 0.1 eV.", "A label such as Sr1 counts that element's sites, in the structure's order.", "The formation energy is relative to fcc Sr (ferromagnetic in r²SCAN+rVV10, unlike the real metal; the moments lower that metal by about 8 meV per Sr atom), fcc Rh and fcc Ir.", "Our list of phases has no other structure of this formula, so none was compared."], "caution": "Some of these results are doubtful; see the notes after them.", "structure": {"cell": {"a": 9.902, "b": 4.255, "c": 13.741}, "sites": [["Sr", "2a", 0, 0, 0], ["Sr", "2b", 0.5, 0, 0.1767], ["Sr", "4c", 0.1805, 0, 0.7409], ["Sr", "4c", 0.3241, 0, 0.4346], ["Rh", "2a", 0, 0, 0.3461], ["Ir", "2b", 0.5, 0, 0.8294]], "relaxed_in": "r²SCAN+rVV10", "before_relaxation": {"source": "a calculated one from the Open Quantum Materials Database", "space_group": "Amm2", "cell": {"a": 9.951, "b": 4.308, "c": 13.649}, "sites": [["Sr", "2a", 0, 0, 0], ["Sr", "2b", 0.5, 0, 0.1693], ["Sr", "4c", 0.1819, 0, 0.7362], ["Sr", "4c", 0.3223, 0, 0.4308], ["Rh", "2a", 0, 0, 0.3432], ["Ir", "2b", 0.5, 0, 0.8251]]}}, "values": {"formation_energy_eV_per_atom": -0.145, "energy_above_hull_meV_per_atom": 31, "cohesive_energy_eV_per_atom": 3.28, "band_gap_eV": 0.0, "states_at_fermi_level_per_eV_per_atom": 0.61, "unenhanced_sommerfeld_coefficient_mJ_per_K2_per_mol_of_atoms": 1.43, "density_g_per_cm3": 4.71, "volume_Å3_per_atom": 36.18, "magnetic_order": "none", "formation_energy_with_spin_orbit_eV_per_atom": -0.13, "band_gap_with_spin_orbit_eV": 0.0, "states_at_fermi_level_with_spin_orbit_per_eV_per_atom": 0.61, "dimensions_of_bonding": 2, "is_polar": true, "nearest_neighbours_Å": {"Sr–Ir": 2.99, "Sr–Rh": 3.0}, "neighbours": {"Sr1": "2 Rh at 3.00 Å (90° apart) and 6 Sr (4 at 3.95 and 2 at 3.98 Å)", "Sr2": "2 Ir at 2.99 Å (91° apart) and 6 Sr (4 at 3.91 and 2 at 3.95 Å)", "Sr3": "2 Rh at 3.13 Å, 1 Ir at 3.39 Å and 6 Sr at 3.57 to 3.98 Å", "Sr4": "2 Ir at 3.11 Å (86° apart), 1 Rh at 3.43 Å and 6 Sr (1 at 3.48, 2 at 3.69 and 3 at 3.95 Å)", "Rh": "8 Sr (2 at 3.00, 4 at 3.13 and 2 at 3.43 Å)", "Ir": "8 Sr (2 at 2.99, 4 at 3.11 and 2 at 3.39 Å)"}, "lowest_mixture_of_other_formulas": [{"formula": "Sr6Rh", "space_group": "Pnma", "share_of_atoms": 0.625, "formation_energy_eV_per_atom": -0.127, "structure_is_from": "Alexandria"}, {"formula": "SrIr", "space_group": "P6_3/mmc", "share_of_atoms": 0.25, "formation_energy_eV_per_atom": -0.297, "structure_is_by_analogy": true}, {"formula": "Sr5Rh2", "space_group": "C2/c", "share_of_atoms": 0.125, "formation_energy_eV_per_atom": -0.172, "structure_is_from": "Alexandria"}], "energy_above_that_mixture_meV_per_atom": 31}, "notes_on_the_results": {"notes": ["The strongest bonds, judged by their lengths, form layers, and the shortest contact between those is Sr–Sr at 4.32 Å.", "The relaxed crystal is itself among the listed phases, one from OQMD.", "No moments survive from a start with parallel spins. The first, coarse run had moments, which died in the relaxation.", "The Sr–Sr contact of 4.32 Å isn't counted as a bond, but is at most 5% longer than the bonds in Sr metal, so the crystal's bonding may well be three-dimensional after all."]}, "run_times": {"relaxation_and_ground_state": ["The learned potential PET-MAD, first guess at the structure, which DFT may not use (8 atoms): 14 s on 4 vCPUs (AMD EPYC).", "Our DFT code, r²SCAN+rVV10 single point, 3 runs (8 atoms): from 14 s (120 k-points, light settings) to 61 s (48 k-points, spin-polarised) on 4 vCPUs (AMD EPYC), summing to 2.0 min.", "Our DFT code, r²SCAN+rVV10 relaxation, 3 runs (8 atoms): from 21 s (324 k-points, 4 steps) to 47 s (144 k-points, spin-polarised, 5 steps) on 16 vCPUs (AMD EPYC), summing to 1.9 min.", "Our DFT code, r²SCAN+rVV10 single point with band energies (8 atoms, 162 k-points, bands at 160 k-points): 19 s on 16 vCPUs (AMD EPYC).", "Our DFT code, r²SCAN+rVV10 single point with density of states (8 atoms, 81 k-points, 648-point k-mesh for the density of states): 15 s on 16 vCPUs (AMD EPYC).", "Our DFT code, r²SCAN+rVV10+SOC single point with density of states (8 atoms, 81 k-points, 648-point k-mesh for the density of states): 36 s on 16 vCPUs (AMD EPYC).", "Together these used 58 vCPU-minutes."]}}